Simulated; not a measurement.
{"fragment": "SiH2CH3", "formula": "SiCH5", "covered_by": "dmap*, 3 in the cell, or 1.9 a nm²", "abbreviations": {"dmap": "1-dimethylamino-2-propoxide, C5H12NO"}, "face": "NiSi(111)", "about": "Part of a network of reactions for the thermal atomic layer deposition of NiSi on itself. The slab was cut from the crystal at rev-vdW-DF2's lattice (a = 5.156, b = 3.364, c = 5.600 Å), and is 8.2 Å thick, with its lowest 57% of atoms held and Ni and Si outermost. In rev-vdW-DF2 it had the lowest surface energy, by only 1 to 3%, of 39 endings of 9 low-index faces that aren't polar, each in its smallest cell, at chemical potentials midway between those of the film's equilibria with its two neighbouring solids. In rev-vdW-DF2's tests of this slab with Cl, CO and an adatom, a finer k-mesh than the energies' moved an energy of adsorption by up to 0.01 eV (0.8%), a wider cell (where the site was the same) by 0.009 eV (0.7%), and more held layers by 0.03 eV (2.3%), where the percentages are of those energies' mean size.", "method": "Plane-wave PAW DFT in our DFT code. rev-vdW-DF2 made the structures and vibrations, from starts that learned potentials proposed, and r²SCAN+rVV10, optB88-vdW and RPBE are single points on those structures. optB88-vdW is close kin to rev-vdW-DF2, so their agreement shows little. RPBE has no dispersion, so it binds large fragments too weakly, to the slab and to each other. A star marks what is adsorbed. Energies are electronic, with no zero-point energy unless they say so. PET-MAD ran with D3 dispersion. The slab is Ni56Si64, with its lowest 68 atoms held, in a cell of 1.54 nm² by 27.5 Å, with a dipole correction. Its k-mesh is 2×2 shifted for structures and 3×3 shifted for energies, which are extrapolated from a Gaussian smearing of 0.2 eV. Each energy had a search for lower electronic states. rev-vdW-DF2's also tested for a magnet, and the other methods have spin only where it found one. In a bond or a structure the slab's atoms are marked (s) and the layer's (l), and z is from the slab's highest atom under the layer alone. Atoms count as bonded within 1.22 times the sum of their covalent radii plus 0.1 Å, and hollows of different stacking aren't told apart. Wavenumbers are with the slab held still, so by the reduced mass the stretch of a bond to one of its atoms is too low, by up to about half where that atom is much the lighter. The layer is held still too, so the stretch of a heavy atom's bond to one of its light atoms can be several times too low. The layer's copies are spectators, and whatever the equation names is added to them. Every structure has that same count, which stay whole on the slab but are arranged anew, and its energy is taken against the layer alone, as its own search arranged it, which needn't be the lowest way. What is added can squeeze the spectators into the rest of a small cell, which can cost more than on a wide face at this coverage. Only a metal atom that is added, bare or in a complex, may bond to spectators, and not if one of its ligands is their like. Any other bond to one counts as another species, and so as another step. Whether such a layer would form, or last at a process's temperature, isn't tested here.", "the_layer_alone_in_rev-vdW-DF2": {"copies_by_their_bonds": {"N to 1 Si; O to 1 Si": 3}}, "known_errors": ["Against 9 binding energies of H, O and small molecules on Ru, Rh and Ir, derived from measurements, the mean absolute error was 0.33 eV (29% of the mean size) in rev-vdW-DF2, 0.49 (43%) in r²SCAN+rVV10, 0.33 (29%) in optB88-vdW and 0.29 (25%) in RPBE. In rev-vdW-DF2, all of them were too strong. RPBE's error is mostly that of NH₃ and two alkanes, which it binds too weakly or not at all. In rev-vdW-DF2, 7 differences between them of over 0.2 eV (0.61 on average) were 25% off, and 100% had the right sign. So rev-vdW-DF2 missed our pass mark (0.2 eV and 25%, with differences under 50% off and 85% right in sign). Trends between faces are barely tested. No measured case had a halogen, a precursor or a large ligand, or was on Mo or a compound.", "That check is of clean faces. Among spectators only two values were checked, water's binding among O on Ru and CO's barrier to burning among O on Rh (with 0.44 of a layer, against the measured 0.5), and the mean absolute error was 0.18 eV (20% of the mean size) in rev-vdW-DF2, 0.33 (37%) in r²SCAN+rVV10, 0.18 (21%) in optB88-vdW and 0.27 (30%) in RPBE. These are too few for a pass.", "A lower arrangement may exist. A fragment that is no step's reactant has seldom had such a start.", "Of 161 random states and tops on covered faces, a search twice as long from another seed found one lower by over 0.1 eV for 29 (18%), by 1.12 eV at most, and only a higher one for 25. It found one for 1 of the 2 that had none.", "In 14 random cases with no spin in the narrower cells, VASP's r²SCAN+rVV10 gave the saddles' heights over their two ends within 0.008 eV of this program's on average (1.0% of their mean size), and 0.04 eV at worst."], "search": "The learned potential PET-MAD relaxed 64 starts, and then 32 changes to the lowest. Another learned potential relaxed the lowest again. DFT relaxed 4 of the proposed structures.", "reaction": "CH4(g) + SiH4(g) → SiH2CH3* + 1.5 H2(g)", "its_energy_eV": {"covered": {"rev-vdW-DF2": -0.64, "r²SCAN+rVV10": -0.7, "optB88-vdW": -0.78, "RPBE": -0.16, "range": "0.62 eV, 109% of their mean size (0.14 eV without RPBE)", "signs": "agree"}, "clean": {"rev-vdW-DF2": -0.72, "r²SCAN+rVV10": -0.8, "optB88-vdW": -0.75, "RPBE": -0.15}}, "rise_from_the_clean_face_eV": {"rev-vdW-DF2": 0.09, "r²SCAN+rVV10": 0.1, "optB88-vdW": -0.03, "RPBE": 0.0, "range": "0.13 eV, of values near zero (0.13 eV without RPBE)", "signs": "too near zero to tell"}, "in_rev-vdW-DF2": {"bonded": "Si to 1 Si", "bonded_on_the_clean_face": "Si to 1 Si", "bonds_to_the_slab_Å": {"Si5–Si(s)": [2.35]}, "own_bonds_Å": {"C1–H2": 1.1, "C1–H3": 1.1, "C1–H4": 1.1, "C1–Si5": 1.89, "Si5–H6": 1.51, "Si5–H7": 1.5}, "bader_charge_e": -0.08, "bader_charges_e": {"C1": -0.69, "H2": 0.0, "H3": 0.02, "H4": -0.0, "Si5": 1.94, "H6": -0.67, "H7": -0.67}, "work_function_eV": {"the_layer_alone": 2.56, "with_it": 3.15}, "wavenumbers_cm-1": "47 57 134 151 166 280 436 565 644 671 831 853 915 1221 1401 1409 2049 2090 2929 3003 3008", "to_the_nearest_spectators_Å": ["H6–H(l) 2.81", "Si5–H(l) 3.06", "Si5–H(l) 3.60"], "structure_Å": "C1 0.00 0.00 3.32; H2 -0.78 -0.78 3.29; H3 0.93 -0.44 2.93; H4 0.16 0.30 4.37; Si5 -0.50 1.47 2.24; H6 0.57 2.53 2.34; H7 -1.73 2.12 2.80; Si(s) -0.66 0.81 -0.01; H(l) 2.94 4.04 2.14; H(l) -3.22 0.29 2.99; H(l) -1.82 4.81 2.33"}, "notes": ["Some of the clean face's values are from a cell of another width."], "run_times": ["a search for a fragment's layers with the learned potential PET-MAD (272 atoms): 9,160 s on 16 vCPUs (AMD EPYC).", "anneals by molecular dynamics, and relaxations with a learned potential, and not DFT (177 atoms): 153 s on one shared H100.", "relaxations with a learned potential, and not DFT, 2 runs (177 to 184 atoms): 2 s each on one shared H100.", "rev-vdW-DF2 relaxation of a slab in our DFT code, 8 runs (177 to 184 atoms): 172 to 1,480 s each on 16 vCPUs (AMD EPYC, Intel Xeon).", "rev-vdW-DF2 single point on a slab in our DFT code, with a search for lower electronic states, 4 runs (177 to 184 atoms): 72 to 1,631 s each on 16 vCPUs (AMD EPYC, Intel Xeon).", "a search for a fragment's poses with the learned potential PET-MAD (127 atoms): 228 s on 16 vCPUs (AMD EPYC).", "a search for a fragment's poses among spectators with the learned potential PET-MAD (184 atoms): 857 s on 16 vCPUs (Intel Xeon).", "r²SCAN+rVV10 single point on a slab in our DFT code, with a search for lower electronic states, 2 runs (177 to 184 atoms): 1,074 to 1,168 s each on 16 vCPUs (Intel Xeon).", "optB88-vdW single point on a slab in our DFT code, with a search for lower electronic states, 2 runs (177 to 184 atoms): 114 to 128 s each on 16 vCPUs (AMD EPYC, Intel Xeon).", "RPBE single point on a slab in our DFT code, with a search for lower electronic states, 2 runs (177 to 184 atoms): 108 to 384 s each on 16 vCPUs (Intel Xeon).", "rev-vdW-DF2 force constants of an adsorbate by finite differences in our DFT code, 2 runs (184 atoms): 482 to 1,770 s each on 16 vCPUs (AMD EPYC, Intel Xeon)."]}